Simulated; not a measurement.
{"formula": "CaLaMo2O8", "space_group": "I-4", "property": "orbital make-up of the electronic states", "method": {"name": "r²SCAN+U (U = 2.7 eV on Mo), with Löwdin's projections of the states", "program": "our DFT code", "known_error": "In our tests on eleven compounds of Cr to Ni, VASP's U, which acts on other orbitals than our DFT code's, gave the d states 1 to 9 points more of the valence edge, in one made the lowest empty state another band's, and moved the d states' centre up by up to 0.4 eV and the anion's p down by up to 0.6 in the five where those were compared, while another choice of orbitals often changes a share by 10 to 60% of itself."}, "notes": ["Our DFT code projects the states on free atoms' orbitals, made orthogonal by Löwdin's method, and our own script averages over energy, so counts and shares are approximate.", "A shell's centre is the mean energy of the middle 80% of its filled states, over all its element's atoms, and its marks are the means around their 10% and 90% points. Its count includes its share of the bonds, so a formally empty shell has one too.", "What a shell has below the lowest energy that is counted, as in the 2s bands of N, O and F, is left out, so its count can be short.", "Energies are from the valence-band top, and states are counted down to −12 eV. A shell may have gaps between its marks, so its centre is a mean and needn't be a level. Weight in a distant band can pull a mark far out, and the centre too.", "The U lowers the filled states of the shell that it acts on and raises the empty ones, so these figures depend on its size.", "The shares of the highest filled and the lowest empty state are means over any states that are degenerate with them. Those within 0.3 eV can differ, since a flatter band nearby can outweigh that state.", "The rest of the states lies in shells that aren't named, such as most elements' outer s, or in no orbital, as between the atoms. Most metals' empty p shells aren't projected on, so their neighbours' counts and shares take in part of that weight.", "The empty d shell of Ca is projected on for the shares, and not for the counts.", "The d shells of Ca and La are wide enough to take in part of the neighbours' states, so their weight in the filled states can be too high.", "The f shell of La is empty in the free atom, so its count is mixed in from other states, and its weight in the filled states depends much on the projection.", "The remaining notes are on the crystal's structure and ground state.", "The gap in r²SCAN+U may be too narrow, but a U on Mo or W can also open a gap in a crystal that is really a metal.", "r²SCAN+U can choose the wrong magnetic order, or give one to a crystal that really has none.", "A U can give moments to a compound with one d electron that really has none, as it does the metal SrVO₃, and VO₂, whose ions really pair."], "caution": "The crystal's structure or ground state is in some doubt; see the notes after the results.", "values": {"filled_shells": {"La 5d": {"electrons_per_atom": 1.1, "centre_eV": -5.3, "lower_mark_eV": -7.1, "upper_mark_eV": -3.1}, "La 4f": {"electrons_per_atom": 0.2, "centre_eV": -4.22, "lower_mark_eV": -6.0, "upper_mark_eV": -2.2}, "Mo 4d": {"electrons_per_atom": 3.4, "centre_eV": -6.09, "lower_mark_eV": -7.1, "upper_mark_eV": -3.0}, "O 2p": {"electrons_per_atom": 4.8, "centre_eV": -4.6, "lower_mark_eV": -6.8, "upper_mark_eV": -2.9}}, "shares_within_0.3_eV_of_the_valence_band_top_percent": {"Mo 4d": 47, "O 2p": 42, "La 5d": 4, "La 4f": 1, "Ca 3d": 1, "the rest": 4}, "shares_within_0.3_eV_of_the_conduction_band_bottom_percent": {"Mo 4d": 58, "O 2p": 30, "La 5d": 2, "Ca 3d": 2, "La 4f": 2, "the rest": 5}, "shares_of_the_highest_filled_state_percent": {"Mo 4d": 48, "O 2p": 42, "La 5d": 3, "La 4f": 1, "Ca 3d": 1, "the rest": 5}, "shares_of_the_lowest_empty_state_percent": {"Mo 4d": 59, "O 2p": 24, "Ca 3d": 5, "La 5d": 2, "La 4f": 1, "the rest": 9}}, "structure": {"cell": {"a": 5.324, "c": 11.545}, "sites": [["Ca", "2a", 0, 0, 0], ["La", "2c", 0, 0.5, 0.25], ["Mo", "2b", 0, 0, 0.5], ["Mo", "2d", 0, 0.5, 0.75], ["O", "8g", 0.159, 0.2338, 0.4182], ["O", "8g", 0.1558, 0.7547, 0.8316]], "relaxed_in": "r²SCAN+U (U = 2.7 eV on Mo)", "starting_structure": "a calculated one from the Alexandria database"}, "ground_state": {"method": "r²SCAN+U", "program": "our DFT code", "energy_above_hull_meV_per_atom": 30, "magnetic_order": "antiferromagnetic"}, "notes_on_the_results": {"notes": ["The remaining notes are on the crystal's structure and ground state.", "The electrons with a U may settle in several states, and this is the lowest that a search found in this cell."]}, "run_times": {"this_property": ["Our DFT code, r²SCAN+U single point with density of states, 2 runs (24 atoms, 60 k-points, 648-point k-mesh for the density of states, spin-polarised): 7.0 min each on 16 vCPUs (AMD EPYC).", "Of these, the runs added for the analysis of the shells (methods run: r²SCAN+U) used 1.9 vCPU-hours.", "Of these, the runs added for the analysis of the band edges (methods run: r²SCAN+U) used 1.9 vCPU-hours.", "A calculation may also rest on runs that weren't added for it."]}}